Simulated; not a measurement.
{"formula": "Ta2H", "space_group": "C222", "property": "optical response and colour of a metal", "method": {"name": "r²SCAN", "program": "dft", "known_error": "In our tests on 21 metals, its reflectance near 633 nm missed the measured one by 4 percentage points in the median, but by 19 to 28 in copper, TiN and AuAl₂, and in an earlier test by 38 in VN."}, "notes": ["The spectrum is that of independent particles, without local fields or spin–orbit coupling. The free electrons' damping isn't calculated, but taken as 0.1 eV. The transitions between bands are smeared by 0.1 eV, and their lifetimes, which would smooth peaks and dips, are left out.", "A reflectance is a flat surface's at normal incidence, and the colour is that of its mirror reflection in daylight. They and ε are means over polarisations. The film is free-standing and has that mean ε, and the sunlight is AM1.5G. The sphere is far smaller than the wavelength, and a value for a range is a mean over photon energy.", "The lowest plasmon is taken as the first energy at which ε₁ rises through zero with an ε₂ under 2, or under 5 if that zero is sharp. The strongest peak of energy loss can lie far higher. Over 8 eV ε₁ often grazes zero, so the plasmon can be many eV wide, and another zero could have counted. Its energy hasn't been tested against measurement."], "caution": "The crystal's structure or ground state is in some doubt; see the notes after the results.", "values": {"unscreened_plasma_energy_of_free_electrons_eV": 5.95, "least_unscreened_plasma_energy_over_polarisations_eV": 5.79, "polarisation_of_plasmon_and_onset": "none, as they are those of the mean ε", "lowest_plasmon_eV": 22.05, "interband_onset_eV": null, "reflectance_percent": {"450 nm": 48, "550 nm": 50, "633 nm": 49, "650 nm": 49}, "permittivity_at_633_nm": {"ε1": 4.8, "ε2": 19}, "interband_ε2": {"0.5 eV": 31, "0.75 eV": 19, "1 eV": 16, "1.25 eV": 18, "1.5 eV": 17, "2 eV": 19, "3 eV": 16, "5 eV": 16}, "colour_CIELAB": {"L*": 76, "a*": -1, "b*": 1, "C*": 1}, "sunlight_absorbed_by_an_opaque_piece_percent": 44, "daylight_through_a_10_nm_film_percent": 24, "width_of_hyperbolic_range_eV": 0.0, "absorption_of_a_small_sphere_in_water_um2_per_um3": {"400 to 700 nm": 13, "700 to 1350 nm": 6.9}, "mean_interband_ε2_from_800_to_2500_nm": 19}, "structure": {"cell": {"a": 3.422, "b": 4.745, "c": 4.764}, "sites": [["Ta", "4k", 0.25, 0.25, 0.264], ["H", "2a", 0, 0, 0]], "relaxed_in": "r²SCAN", "starting_structure": "a calculated one from the Materials Project"}, "ground_state": {"method": "r²SCAN", "program": "dft", "energy_above_hull_meV_per_atom": 0, "magnetic_order": "none"}, "notes_on_the_results": {"notes": ["The free electrons' plasma energy is 5.95 eV (6.3 along a, 5.8 along b and 5.8 along c). The mean ε₁ first rises through zero at 1.45 eV, but with an ε₂ of 18 that is too damped to count as a plasmon. The lowest zero that is sharp, or has little loss, is the plasmon at 22.05 eV.", "Up to 8 eV, the mean ε₂ of the transitions between bands has a local peak of 17 at 5.4 eV. It is already over 1 at 0.3 eV, the lowest energy that is looked at, so no onset is given. A clear window, in which it stays under 1 just above the plasmon, is looked for only where the plasmon lies under 5 eV.", "At 633 nm, depending on the polarisation, it reflects 47% along a, 50% along b and 51% along c, a contrast of 4 points.", "The absorption of a small sphere of it in water has no strong, clear peak between 0.5 and 5 eV, but rises to 31 μm² per μm³ by 5 eV. The sphere's plasmon needs ε₁ near −3.5 and a small ε₂.", "From 5.12 eV to 5.53 eV, ε₁ is negative for one polarisation and positive for another. But to count as hyperbolic it has to be larger in size than ε₂ in both, and no such range is 0.05 eV wide. Within that stretch it comes nearest at 5.39 eV, where ε is −3.3 + 18i along a, −1.1 + 17i along b and 2.7 + 16i along c.", "The remaining notes are on the crystal's structure and ground state.", "Learned potentials relaxed some other structures of this formula and put them higher, and DFT didn't calculate them, so one may still be lower."]}, "run_times": {"this_property": ["r²SCAN single point with independent-particle optics (3 atoms, 1,792 k-points, 24 empty bands): 13 min on 4 vCPUs (AMD EPYC)."]}}